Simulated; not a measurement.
{"fragment": "SiClI3", "formula": "SiClI3", "face": "PtSi(011)", "about": "Part of a network of reactions for the thermal atomic layer deposition of PtSi on itself. The slab was cut from the crystal at rev-vdW-DF2's lattice (a = 5.657, b = 3.626, c = 5.967 Å), and is 8.2 Å thick, with its lowest 50% of atoms held and Si outermost. In rev-vdW-DF2 it had the lowest surface energy of 37 endings of 9 low-index faces that aren't polar, each in its smallest cell, at chemical potentials midway between those of the film's equilibria with its two neighbouring solids. In rev-vdW-DF2's tests of this slab with Cl, CO and an adatom, a finer k-mesh than the energies' moved an energy of adsorption by up to 0.02 eV (1.4%), and more held layers by 0.11 eV (9.7%), where the percentages are of those energies' mean size.", "method": "Plane-wave PAW DFT. rev-vdW-DF2 made the structures and vibrations, from starts that learned potentials proposed, and r²SCAN+rVV10, optB88-vdW and RPBE are single points on those structures. optB88-vdW is close kin to rev-vdW-DF2, so their agreement shows little, and RPBE has no dispersion, so it binds large fragments too weakly. A star marks what is adsorbed. Each fragment is alone in its cell on a clean face, where a film that grows is crowded and rough. Energies are electronic, with no zero-point energy unless they say so. The slab is Pt48Si48, with its lowest 48 atoms held, in a cell of 1.58 nm² by 27.5 Å, with a dipole correction. Its k-mesh is 2×2 shifted for structures and 2×2 shifted for energies, which are extrapolated from a Gaussian smearing of 0.2 eV. Each energy had a search for lower electronic states. rev-vdW-DF2's also tested for a magnet, and the other methods have spin only where it found one. Free molecules and solids were relaxed in rev-vdW-DF2 too, in cells and meshes of their own, and each method has one cutoff for them and the slab. Atoms count as bonded within 1.22 times the sum of their covalent radii plus 0.1 Å, and hollows of different stacking aren't told apart. Wavenumbers are with the slab held still, so by the reduced mass the stretch of a bond to one of its atoms is too low, by up to about half where that atom is much the lighter.", "search": "The learned potential PET-MAD relaxed 112 starts, which were made by bringing the free molecule down onto the face, so a form that lies behind a barrier isn't among them. It then tried 96 changes to the lowest. Another learned potential relaxed 144 more starts. DFT relaxed 6 of the proposed structures.", "known_errors": ["Against 9 binding energies of H, O and small molecules on Ru, Rh and Ir, derived from measurements, the mean absolute error was 0.33 eV (29% of the mean size) in rev-vdW-DF2, 0.49 (43%) in r²SCAN+rVV10, 0.33 (29%) in optB88-vdW and 0.29 (25%) in RPBE. In rev-vdW-DF2, all of them were too strong. RPBE's error is mostly that of NH₃ and two alkanes, which it binds too weakly or not at all. In rev-vdW-DF2, 7 differences between them of over 0.2 eV (0.61 on average) were 25% off, and 100% had the right sign. So rev-vdW-DF2 missed our pass mark (0.2 eV and 25%, with differences under 50% off and 85% right in sign). Trends between faces are barely tested. No measured case had a halogen, a precursor or a large ligand, or was on Mo or a compound.", "A random 75 early fragments were searched again, about three times as hard and from another seed. In rev-vdW-DF2 that found a state over 0.1 eV lower (3% of a mean formation energy) in 6 of them, by at most 0.8 eV. The larger ones among them had had about 50 to 65 starts on PET-MAD, where later ones have 112."], "first_starts_that_became_something_else_on_PET-MAD": {"SiI3* + Cl*": 11, "SiClI2* + I*": 3}, "adsorption_energy_eV": {"reaction": "SiClI3(g) → SiClI3*", "rev-vdW-DF2": -0.7, "r²SCAN+rVV10": -0.76, "optB88-vdW": -0.84, "RPBE": 0.32, "range": "1.16 eV, 177% of their mean size (0.14 eV without RPBE)", "signs": "differ, but only by RPBE's"}, "formation_energy_eV": {"reaction": "HCl(g) + SiH4(g) + 3 HI(g) → SiClI3* + 4 H2(g)", "rev-vdW-DF2": -3.46, "r²SCAN+rVV10": -3.62, "optB88-vdW": -3.67, "RPBE": -2.08, "range": "1.59 eV, 50% of their mean size (0.21 eV without RPBE)", "signs": "agree"}, "desorption": {"about": "Whole, by detailed balance with an ideal gas, assuming that every collision sticks with no barrier, on 15 sites a nm². It may react sooner. The adsorbate's atoms vibrate harmonically on a rigid slab, with imaginary modes and those under 50 cm⁻¹ raised to that, which understates the entropy of what is loosely bound.", "°C": [200, 300, 400], "rev-vdW-DF2_zero_point_change_on_adsorbing_eV": 0.01, "free_energy_of_adsorption_at_10_Pa_eV": {"rev-vdW-DF2": [0.65, 0.92, 1.18], "r²SCAN+rVV10": [0.59, 0.86, 1.12], "optB88-vdW": [0.51, 0.78, 1.04]}, "log10_rate_constant_per_s": {"rev-vdW-DF2": [10.5, 11.6, 12.3], "r²SCAN+rVV10": [9.9, 11.1, 11.9], "optB88-vdW": [9.0, 10.4, 11.3], "range": [1.5, 1.2, 1.0]}, "unbound_at_this_structure_or_too_weakly_bound_for_a_rate_in": ["RPBE"]}, "in_rev-vdW-DF2": {"bonded": "no bond to the slab", "bonds_to_the_slab_Å": "none, and the nearest contact is 3.36 Å", "own_bonds_Å": {"Cl1–Si2": 2.06, "Si2–I3": 2.47, "Si2–I4": 2.46, "Si2–I5": 2.47}, "bader_charge_e": -0.01, "bader_charges_e": {"Cl1": -0.71, "Si2": 1.84, "I3": -0.39, "I4": -0.4, "I5": -0.35}, "work_function_eV": {"clean": 5.07, "with_it": 5.01}, "largest_move_of_a_slab_atom_Å": 0.03, "wavenumbers_cm-1": "5 11 13 24 27 28 64 66 102 111 118 189 367 373 532", "poses_and_their_eV_above_it_on_the_structures_mesh": [["no bond to the slab", 0.0], ["no bond to the slab", 0.03]], "structure_Å": "Cl1 0.00 0.00 5.76; Si2 -0.24 0.14 3.72; I3 -2.55 0.89 3.24; I4 1.36 1.78 2.82; I5 0.17 -2.04 2.64"}, "doubts": ["Some of these results are doubtful; see the notes after them."], "notes_on_the_results": {"doubts": ["It has a pose 1.14 eV lower in rev-vdW-DF2 that counts as broken, though its Si–I distance is only 3.23 Å, so its energy depends on where a bond is taken to end.", "In DFT 4 of its 6 starts didn't stay whole, and the lowest of those became SiClI2* + I*, so this minimum may be a high and short-lived one, whose energy is no guide to how strongly the face binds it."]}, "run_times": ["a search for a fragment's poses with the learned potential PET-MAD (101 atoms): 656 s on 16 vCPUs (Intel Xeon).", "relaxations with a learned potential, and not DFT (101 atoms): 17 s on one shared H100.", "rev-vdW-DF2 relaxation of a slab, 7 runs (96 to 101 atoms): 43 to 836 s each on 16 vCPUs (AMD EPYC, Intel Xeon).", "rev-vdW-DF2 single point on a slab, with a search for lower electronic states, 3 runs (96 to 101 atoms): 36 to 480 s each on 16 vCPUs (AMD EPYC, Intel Xeon).", "r²SCAN+rVV10 single point on a slab, with a search for lower electronic states, 2 runs (96 to 101 atoms): 139 to 716 s each on 16 vCPUs (AMD EPYC, Intel Xeon).", "optB88-vdW single point on a slab, with a search for lower electronic states, 2 runs (96 to 101 atoms): 39 to 115 s each on 16 vCPUs (AMD EPYC, Intel Xeon).", "RPBE single point on a slab, with a search for lower electronic states, 2 runs (96 to 101 atoms): 25 to 52 s each on 16 vCPUs (AMD EPYC, Intel Xeon).", "rev-vdW-DF2 force constants of an adsorbate by finite differences in the DFT code (101 atoms): 656 s on 16 vCPUs (AMD EPYC)."]}